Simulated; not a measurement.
{"formula": "TiWCr", "space_group": "I4mm", "property": "relaxed structure and formation energy", "method": {"name": "r²SCAN", "program": "dft", "known_error": "On magnetic metals in our tests, it missed measured formation enthalpies by 0.08 eV per atom and volumes by 2% on average. Its competing phases and elements may have used any of our builds. Put on one zero, their energies agreed within 0.13 meV per atom in nine of ten, but about one magnetic run in fifty ended in another state."}, "notes": ["A learned potential took the relaxation's first steps, and DFT finished it. No distortion of lower symmetry was looked for, except any that an order of spins or orbitals brings, so the crystal may be unstable against one.", "The values with spin–orbit coupling rest on a further run, with no atom moved and the spins started along c. All the others leave it out.", "The hull is built from a list of measured and predicted phases of these elements, in the same method. Most of those were relaxed by a learned potential and then loosely by DFT, which in a few left the potential's cell as it was.", "In our tests the cohesive energies of 22 transition metals missed by 0.4 eV per atom on average, and a compound carries its elements' errors in proportion.", "The states at the Fermi level are averaged over about 0.1 eV.", "The formation energy is relative to ω-Ti (lower in r²SCAN than its usual form), bcc W and antiferromagnetic bcc Cr.", "Our list of phases has no other structure of this formula, so none was compared.", "r²SCAN puts the magnetic metals Cr, Fe and Co too low in energy beside many of their compounds, so one that has been made can seem unstable, most of all where that element is among its competing phases. In our tests, the formation energies of CoSb, Co₂P, Zr₂Co, HfCo₂, FeGe, FeSi and Cr₃Si lay about 0.1 to 0.2 eV per atom above measured ones, but those of Pt's alloys with Cr or Fe (CrPt₃, FePt, FePt₃ and Fe₃Pt) lay about as far below."], "caution": "Some of these results are doubtful; see the notes after them.", "values": {"formation_energy_eV_per_atom": 0.087, "energy_above_hull_meV_per_atom": 122, "cohesive_energy_eV_per_atom": 5.29, "band_gap_eV": 0.0, "states_at_fermi_level_per_eV_per_atom": 0.96, "unenhanced_sommerfeld_coefficient_mJ_per_K2_per_mol_of_atoms": 2.27, "density_g_per_cm3": 10.84, "volume_Å3_per_atom": 14.49, "magnetic_order": "ferromagnetic", "kind_of_order_is_decided_in_this_method": false, "net_moment_μB_per_formula_unit": 0.21, "formation_energy_with_spin_orbit_eV_per_atom": 0.094, "band_gap_with_spin_orbit_eV": 0.0, "states_at_fermi_level_with_spin_orbit_per_eV_per_atom": 0.98, "dimensions_of_bonding": 3, "is_polar": true, "nearest_neighbours_Å": {"W–Cr": 2.55, "Ti–Cr": 2.67}, "neighbours": {"Ti": "5 Cr (4 at 2.67 and 1 at 3.12 Å), 5 W (4 at 2.77 and 1 at 2.95 Å) and 4 Ti at 3.04 Å", "W": "4 Cr at 2.55 Å, 5 Ti (4 at 2.77 and 1 at 2.95 Å) and 4 W at 3.04 Å", "Cr": "4 W at 2.55 Å, 5 Ti (4 at 2.67 and 1 at 3.12 Å) and 4 Cr at 3.04 Å"}, "lowest_mixture_of_other_formulas": [{"formula": "TiW4", "space_group": "R-3m", "share_of_atoms": 0.417, "formation_energy_eV_per_atom": -0.085, "structure_is_from": "our own calculations"}, {"formula": "Cr", "share_of_atoms": 0.333}, {"formula": "Ti", "share_of_atoms": 0.25}], "energy_above_that_mixture_meV_per_atom": 122}, "structure": {"cell": {"a": 3.042, "c": 9.393}, "sites": [["Ti", "2a", 0, 0, 0], ["W", "2a", 0, 0, 0.3141], ["Cr", "2a", 0, 0, 0.6682]], "relaxed_in": "r²SCAN", "before_relaxation": {"source": "a calculated one from the Alexandria database", "space_group": "I4mm", "cell": {"a": 3.056, "c": 9.414}, "sites": [["Ti", "2a", 0, 0, 0], ["W", "2a", 0, 0, 0.3157], ["Cr", "2a", 0, 0, 0.668]]}}, "notes_on_the_results": {"notes": ["The magnetic order is undecided, since the lowest states are too close to rank with confidence. DFT often gives a metal weak moments that the real one lacks, so this one's may not be real."]}, "run_times": {"relaxation_and_ground_state": ["The learned potential PET-OMat, first guess at the structure, which DFT may not use (3 atoms): 9 s on 4 vCPUs (Intel Xeon).", "r²SCAN single point, 9 runs: from 12 s (3 atoms, 972 k-points, light settings) to 42 s (6 atoms, 486 k-points, spin-polarised, light settings) on 4 vCPUs (Intel Xeon), summing to 4.0 min.", "r²SCAN single point, 2 runs (6 atoms, spin-polarised): 11 s (576 k-points, light settings) and 21 s (3,200 k-points) on 16 vCPUs (AMD EPYC).", "r²SCAN relaxation, 4 runs (3 atoms): from 23 s (864 k-points, 5 steps) to 63 s (800 k-points, spin-polarised, 8 steps) on 4 vCPUs (Intel Xeon), summing to 3.0 min.", "r²SCAN relaxation, 7 runs: from 12 s (3 atoms, 6,561 k-points, 5 steps) to 31 s (3 atoms, 6,561 k-points, spin-polarised, 6 steps) on 16 vCPUs, summing to 2.4 min.", "r²SCAN single point, 5 runs (spin-polarised, light settings): from 38 s (3 atoms, 1,152 k-points) to 5.5 min (6 atoms, 588 k-points) on 4 vCPUs (Intel Xeon), summing to 10 min.", "r²SCAN single point, 2 runs (12 atoms, spin-polarised, light settings): 42 s (432 k-points) and 91 s (500 k-points) on 16 vCPUs (AMD EPYC).", "r²SCAN single point with band energies (3 atoms, 6,400 k-points, bands at 391 k-points, spin-polarised): 15 s on 16 vCPUs (AMD EPYC).", "r²SCAN single point with density of states (3 atoms, 4,000 k-points, spin-polarised): 87 s on 4 vCPUs (Intel Xeon).", "r²SCAN+SOC single point with density of states (3 atoms, 4,000 k-points): 22 s on 16 vCPUs (AMD EPYC).", "Together these used 2.8 vCPU-hours."]}}